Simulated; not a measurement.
{"formula": "Ba2OS", "space_group": "Pmn2_1", "property": "orbital make-up of the electronic states", "method": {"name": "r²SCAN+rVV10, with Löwdin's projections of the states", "program": "our DFT code", "known_error": "In our tests on 61 crystals, our DFT code and VASP agreed within 0.05 eV on a centre and 1 point on a share nine times in ten, but another choice of orbitals often changes a share by 10 to 60% of itself, and typically moves a centre by 0.1 eV, or by 0.3 for an early metal's d and 0.7 for a metal's p."}, "notes": ["Our DFT code projects the states on free atoms' orbitals, made orthogonal by Löwdin's method, and our own script averages over energy, so counts and shares are approximate.", "A shell's centre is the mean energy of the middle 80% of its filled states, over all its element's atoms, and its marks are the means around their 10% and 90% points. Its count includes its share of the bonds, so a formally empty shell has one too.", "What a shell has below the lowest energy that is counted, as in the 2s bands of N, O and F, is left out, so its count can be short.", "Energies are from the valence-band top, and states are counted down to −12 eV, or −17 for Ba 5p. A shell may have gaps between its marks, so its centre is a mean and needn't be a level. Weight in a distant band can pull a mark far out, and the centre too.", "The shares of the highest filled and the lowest empty state are means over any states that are degenerate with them. Those within 0.3 eV can differ, since a flatter band nearby can outweigh that state.", "The rest of the states lies in shells that aren't named, such as most elements' outer s, or in no orbital, as between the atoms. Most metals' empty p shells aren't projected on, so their neighbours' counts and shares take in part of that weight.", "The empty d shell of Ba is projected on for the shares, and not for the counts.", "The d shell of Ba is wide enough to take in part of the neighbours' states, so its weight in the filled states can be too high.", "These states are calculated without spin–orbit coupling, which would split Ba 5p.", "The remaining notes are on the crystal's structure and ground state.", "The gap in r²SCAN+rVV10 is typically 20 to 30% too narrow, by our tests."], "structure": {"cell": {"a": 4.083, "b": 8.37, "c": 6.304}, "sites": [["Ba", "2a", 0, 0.0867, 0], ["Ba", "2a", 0, 0.6505, 0.0547], ["O", "2a", 0, 0.1193, 0.5964], ["S", "2a", 0, 0.6364, 0.5616]], "relaxed_in": "r²SCAN+rVV10", "starting_structure": "a calculated one from the Open Quantum Materials Database"}, "values": {"filled_shells": {"Ba 5p": {"electrons_per_atom": 6.0, "centre_eV": -11.43, "lower_mark_eV": -12.2, "upper_mark_eV": -10.6}, "O 2p": {"electrons_per_atom": 5.4, "centre_eV": -1.04, "lower_mark_eV": -1.6, "upper_mark_eV": -0.5}, "S 3p": {"electrons_per_atom": 5.4, "centre_eV": -0.88, "lower_mark_eV": -1.6, "upper_mark_eV": -0.3}}, "shares_within_0.3_eV_of_the_valence_band_top_percent": {"S 3p": 77, "O 2p": 11, "Ba 5d": 8, "the rest": 4}, "shares_within_0.3_eV_of_the_conduction_band_bottom_percent": {"Ba 5d": 95, "S 3p": 1, "O 2p": 1, "the rest": 3}, "shares_of_the_highest_filled_state_percent": {"S 3p": 74, "O 2p": 20, "Ba 5d": 2, "the rest": 5}, "shares_of_the_lowest_empty_state_percent": {"Ba 5d": 97, "the rest": 3}}, "ground_state": {"method": "r²SCAN+rVV10", "program": "our DFT code", "energy_above_hull_meV_per_atom": 78, "magnetic_order": "none"}, "notes_on_the_results": {"notes": ["The highest energy at which Ba 5p holds most of the states is −10.95 eV, and the next band begins 0.75 eV above that."]}, "run_times": {"this_property": ["Our DFT code, r²SCAN+rVV10 single point with density of states, 2 runs (8 atoms, 72 k-points, 882-point k-mesh for the density of states): 23 to 30 s each on 16 vCPUs (AMD EPYC).", "Of these, the runs added for the analysis of the shells (methods run: r²SCAN+rVV10) used 8.0 vCPU-minutes.", "Of these, the runs added for the analysis of the band edges (methods run: r²SCAN+rVV10) used 6.1 vCPU-minutes.", "A calculation may also rest on runs that weren't added for it."]}}